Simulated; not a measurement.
{"formula": "Ni2S3", "space_group": "R-3c", "property": "orbital make-up of the electronic states", "method": {"name": "r²SCAN, with Löwdin's projections of the states", "program": "our DFT code", "known_error": "In our tests on 61 crystals, our DFT code and VASP agreed within 0.05 eV on a centre and 1 point on a share nine times in ten, but another choice of orbitals often changes a share by 10 to 60% of itself, and typically moves a centre by 0.1 eV, or by 0.3 for an early metal's d and 0.7 for a metal's p."}, "notes": ["Our DFT code projects the states on free atoms' orbitals, made orthogonal by Löwdin's method, and our own script averages over energy, so counts and shares are approximate.", "A shell's centre is the mean energy of the middle 80% of its filled states, over all its element's atoms, and its marks are the means around their 10% and 90% points. Its count includes its share of the bonds, so a formally empty shell has one too.", "Energies are from the Fermi level, and states are counted down to −12 eV, or −17 for S 3p. A shell may have gaps between its marks, so its centre is a mean and needn't be a level. Weight in a distant band can pull a mark far out, and the centre too.", "Densities of states are of both spins, and are converged to about 5%, except beside narrow peaks and in dips. Those at the Fermi level are averaged over about 0.1 eV, so beside a steep edge they take in its tail.", "The rest of the states lies in shells that aren't named, such as most elements' outer s, or in no orbital, as between the atoms. Most metals' empty p shells aren't projected on, so their neighbours' counts and shares take in part of that weight.", "The remaining notes are on the crystal's structure and ground state.", "Without a U, r²SCAN can turn an insulating sulfide or selenide with moments into a metal, as r²SCAN did GaV₄S₈ in our tests, though most such metals had no gap in HSE06 either."], "caution": "The crystal's structure or ground state is in some doubt; see the notes after the results.", "structure": {"cell": {"a": 5.79, "c": 15.363}, "sites": [["Ni", "12c", 0, 0, 0.1529], ["S", "18e", 0.3058, 0, 0.25]], "relaxed_in": "r²SCAN", "starting_structure": "a calculated one from the Alexandria database"}, "values": {"filled_shells": {"Ni 3d": {"electrons_per_atom": 8.5, "centre_eV": -2.88, "lower_mark_eV": -5.0, "upper_mark_eV": -1.4}, "S 3p": {"electrons_per_atom": 4.5, "centre_eV": -4.15, "lower_mark_eV": -6.7, "upper_mark_eV": -1.1}}, "states_at_the_fermi_level_per_eV_per_atom": 0.33, "mean_states_per_eV_per_atom_in_ranges_from_the_fermi_level": {"−1.5 to 0 eV": 0.51, "−0.3 to 0 eV": 0.38, "0 to 0.3 eV": 0.59, "0 to 1.5 eV": 0.65}, "shares_at_the_fermi_level_percent": {"Ni 3d": 50, "S 3p": 44, "the rest": 6}, "states_at_the_fermi_level_per_eV_per_atom_of_its_element": {"Ni 3d": 0.42, "S 3p": 0.25}}, "ground_state": {"method": "r²SCAN", "program": "our DFT code", "energy_above_hull_meV_per_atom": 94, "magnetic_order": "antiferromagnetic"}, "notes_on_the_results": {"notes": ["Within 1.5 eV of the Fermi level the density of states, per eV and atom and averaged over about 0.1 eV, is highest (0.80) at +0.85 eV. Within 1.5 eV of the Fermi level it is lowest (0.30) at −0.05 eV.", "The remaining notes are on the crystal's structure and ground state.", "DFT often gives a metal weak moments that the real one lacks, so this one's may not be real."]}, "run_times": {"this_property": ["Our DFT code, r²SCAN single point with density of states (10 atoms, 8×8×8 k-mesh, 14×14×14 k-mesh for the density of states, spin-polarised): 42 s on 16 vCPUs (AMD EPYC)."]}}